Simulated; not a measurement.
{"formula": "SrCaPdO3", "space_group": "C2/m", "property": "orbital make-up of the electronic states", "method": {"name": "r²SCAN, with Löwdin's projections of the states", "program": "our DFT code", "known_error": "In our tests on 61 crystals, our DFT code and VASP agreed within 0.05 eV on a centre and 1 point on a share nine times in ten, but another choice of orbitals often changes a share by 10 to 60% of itself, and typically moves a centre by 0.1 eV, or by 0.3 for an early metal's d and 0.7 for a metal's p."}, "notes": ["Our DFT code projects the states on free atoms' orbitals, made orthogonal by Löwdin's method, and our own script averages over energy, so counts and shares are approximate.", "A shell's centre is the mean energy of the middle 80% of its filled states, over all its element's atoms, and its marks are the means around their 10% and 90% points. Its count includes its share of the bonds, so a formally empty shell has one too.", "What a shell has below the lowest energy that is counted, as in the 2s bands of N, O and F, is left out, so its count can be short.", "Energies are from the valence-band top, and states are counted down to −12 eV. A shell may have gaps between its marks, so its centre is a mean and needn't be a level. Weight in a distant band can pull a mark far out, and the centre too.", "The shares of the highest filled and the lowest empty state are means over any states that are degenerate with them. Those within 0.3 eV can differ, since a flatter band nearby can outweigh that state.", "The rest of the states lies in shells that aren't named, such as most elements' outer s, or in no orbital, as between the atoms. Most metals' empty p shells aren't projected on, so their neighbours' counts and shares take in part of that weight.", "The empty d shells of Sr and Ca are projected on for the shares, and not for the counts.", "The d shells of Sr and Ca are wide enough to take in part of the neighbours' states, so their weight in the filled states can be too high."], "caution": "The crystal's structure or ground state is in some doubt; see the notes after the results.", "structure": {"cell": {"a": 12.986, "b": 3.939, "c": 6.856, "beta": 105.29}, "sites": [["Sr", "4i", 0.1477, 0, 0.0756], ["Ca", "4i", 0.1486, 0, 0.5724], ["Pd", "4i", 0.4981, 0, 0.7473], ["O", "4i", 0.0001, 0, 0.2794], ["O", "4i", 0.3344, 0, 0.6604], ["O", "4i", 0.3396, 0, 0.1766]], "relaxed_in": "r²SCAN", "starting_structure": "a calculated one from the Alexandria database"}, "values": {"filled_shells": {"Pd 4d": {"electrons_per_atom": 8.5, "centre_eV": -2.69, "lower_mark_eV": -5.3, "upper_mark_eV": -0.5}, "O 2p": {"electrons_per_atom": 5.2, "centre_eV": -2.9, "lower_mark_eV": -5.2, "upper_mark_eV": -0.8}}, "shares_within_0.3_eV_of_the_valence_band_top_percent": {"Pd 4d": 52, "O 2p": 44, "Ca 3d": 1, "Sr 4d": 1, "the rest": 2}, "shares_within_0.3_eV_of_the_conduction_band_bottom_percent": {"Pd 4d": 57, "O 2p": 24, "Sr 4d": 2, "Ca 3d": 1, "the rest": 16}, "shares_of_the_highest_filled_state_percent": {"Pd 4d": 52, "O 2p": 45, "Ca 3d": 1, "Sr 4d": 1, "the rest": 1}, "shares_of_the_lowest_empty_state_percent": {"Pd 4d": 61, "O 2p": 20, "Sr 4d": 3, "Ca 3d": 2, "the rest": 15}}, "ground_state": {"method": "r²SCAN", "program": "our DFT code", "energy_above_hull_meV_per_atom": 33, "magnetic_order": "none"}, "notes_on_the_results": {"notes": ["The remaining notes are on the crystal's structure and ground state.", "In our tests on compounds of Rh, Ir, Pd, Pt or Au with oxygen or a halogen, so narrow a gap in r²SCAN was typically 45 to 65% narrower than HSE06's, which may itself be too wide."]}, "run_times": {"this_property": ["Our DFT code, r²SCAN single point with density of states, 2 runs (12 atoms, 320 k-points, 2,025-point k-mesh for the density of states): 44 to 46 s each on 16 vCPUs (AMD EPYC).", "Of these, the runs added for the analysis of the shells (methods run: r²SCAN) used 12 vCPU-minutes.", "Of these, the runs added for the analysis of the band edges (methods run: r²SCAN) used 12 vCPU-minutes.", "A calculation may also rest on runs that weren't added for it."]}}